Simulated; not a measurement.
{"formula": "C24H31KN4O16", "space_group": "P-1", "property": "point defect", "of": {"defect": "C vacancy", "site": ["C", "2i", 0.4227, 0.0187, 0.691]}, "method": {"name": "r²SCAN+rVV10 supercell at one k-point, searched from several starting structures in PBEsol, corrected for its size, and set against HSE06's band edges", "program": "VASP 6.6.1, with our DFT code for the band edges and the permittivity, and pydefect 0.10.1 for the correction"}, "notes": ["Only the nearest neighbours are listed, so longer bonds may be left out.", "The remaining notes are on the crystal's structure and ground state.", "The gap in r²SCAN+rVV10 is typically 20 to 30% too narrow, by our tests."], "caution": "Some of these results are doubtful; see the notes after them.", "structure": {"cell": {"a": 7.216, "b": 10.307, "c": 10.088, "alpha": 82.68, "beta": 71.61, "gamma": 85.05}, "sites": [["K", "1a", 0, 0, 0], ["C", "2i", 0.0394, 0.2919, 0.6156], ["C", "2i", 0.052, 0.1875, 0.5319], ["C", "2i", 0.1436, 0.722, 0.8007], ["C", "2i", 0.1476, 0.4021, 0.5646], ["C", "2i", 0.1648, 0.3141, 0.0311], ["C", "2i", 0.1796, 0.2053, 0.3915], ["C", "2i", 0.2612, 0.8274, 0.7008], ["C", "2i", 0.2767, 0.41, 0.4299], ["C", "2i", 0.2921, 0.312, 0.3424], ["C", "2i", 0.3527, 0.2433, 0.9579], ["C", "2i", 0.4227, 0.0187, 0.691], ["C", "2i", 0.4827, 0.1041, 0.7785], ["O", "2i", 0.0361, 0.2198, 0.1201], ["O", "2i", 0.0473, 0.9159, 0.4215], ["O", "2i", 0.1266, 0.8197, 0.1732], ["O", "2i", 0.1483, 0.6078, 0.1922], ["O", "2i", 0.311, 0.1606, 0.8695], ["O", "2i", 0.3279, 0.9091, 0.7782], ["O", "2i", 0.3628, 0.6147, 0.4489], ["O", "2i", 0.4595, 0.4883, 0.7265], ["N", "2i", 0.0869, 0.7127, 0.2408], ["N", "2i", 0.4006, 0.5188, 0.3809], ["H", "1b", 0, 0, 0.5], ["H", "2i", 0.0994, 0.3666, 0.9536], ["H", "2i", 0.1161, 0.6487, 0.74], ["H", "2i", 0.1365, 0.4779, 0.6317], ["H", "2i", 0.1919, 0.3865, 0.093], ["H", "2i", 0.1861, 0.1311, 0.323], ["H", "2i", 0.1699, 0.8862, 0.6445], ["H", "2i", 0.2233, 0.6727, 0.8709], ["H", "2i", 0.3228, 0.0751, 0.64], ["H", "2i", 0.3931, 0.3217, 0.2369], ["H", "2i", 0.3852, 0.7831, 0.6228], ["H", "2i", 0.4142, 0.1844, 0.0345], ["H", "2i", 0.4593, 0.3145, 0.8956], ["H", "2i", 0.4269, 0.819, 0.2907], ["H", "2i", 0.4301, 0.9533, 0.1607], ["H", "2i", 0.4476, 0.0137, 0.3914]], "relaxed_in": "r²SCAN+rVV10", "starting_structure": "a measured one from the Crystallography Open Database"}, "values": {"stable_charges": null, "transition_levels": null, "formation_energy_with_fermi_level_at_valence_band_top_eV": null, "formation_energy_with_fermi_level_in_mid_gap_eV": null}, "ground_state": {"method": "r²SCAN+rVV10", "program": "our DFT code", "energy_above_hull_meV_per_atom": 407, "magnetic_order": "none"}, "notes_on_the_results": {"notes": ["By its imaginary polar vibration the perfect crystal would distort at 0 K, and these numbers are for the undistorted form.", "Charges from +2 to −2 were calculated, in a supercell of 152 atoms whose images lie 10.4 Å apart. There, at one mean-value k-point, away from Γ, VASP relaxed 15 defect structures with PBEsol, and then, with r²SCAN+rVV10, the best at each charge that the defect held. A relaxation stops, often at its first step in the second functional, once it is predicted to gain under 4 meV more in the first or 8 meV in the second, and that gain is counted. One that runs out of steps may have up to 50 meV left. The size correction (after Kumagai and Oba) uses a static permittivity taken as 3 to over 200 by axis. In our DFT code's perturbation theory with r²SCAN a polar vibration is imaginary, at 588i cm⁻¹, so the crystal has no static permittivity of its own, and that vibration is taken as real and very soft. Of two sites it is on the one that is lowest at a charge of 0, by 2.41 eV in PBEsol. Its other charges were started only there, and on another site its levels may differ. Of the twelve sites that C has, only three were calculated.", "In our DFT code's perturbation theory with r²SCAN a polar vibration at Γ is imaginary, at 588i cm⁻¹, so the crystal would distort, unless zero-point motion or heat holds it. The numbers below are for its undistorted form, and may include some of that distortion's gain. Any correction for the cell's size uses a stand-in for its permittivity. So they are printed only as calculated, and, whatever is said below, none counts as a value.", "The band edges are HSE06's, by our DFT code, 3.3 eV apart. Aligned by the mean electrostatic potential, HSE06's valence-band top lies 0.40 eV below r²SCAN+rVV10's, and its conduction-band bottom 0.46 eV above r²SCAN+rVV10's, whose gap is 2.40 eV with the supercell's settings. Unless it is said below, a deep level stays put while those edges move, so its depth changes by that edge's shift.", "The defect's levels aren't settled, since at a charge of +2 a run didn't finish or didn't settle.", "The study goes on without counting those runs of the defect, so none of the numbers below is settled. That leaves no calculated state at a charge of +2, though one there may be stable. It may lie far lower, so any formation energy below may be far too high, and any charge beyond those that were calculated is a guess. The states that are counted give no level in the gap.", "At a charge of 0, one H atom nearby moves 1.6 Å, into the empty site, and then has 1 O at 0.97 Å, while one other H atom moves 1.1 Å, and 4 atoms have between them formed 1 H–O bond of 0.97 Å and 1 C–H bond of 1.10 Å.", "Formation energy, not settled: −0.18 eV with the Fermi level in mid-gap (−0.18 eV at the valence-band top and −0.18 eV at the conduction-band bottom), with a chemical potential, counted from the element at 0 K, of 0.00 eV for C, in equilibrium with elemental C, solid H₂O from the Materials Project and solid (NH₄)₂CO₃·H₂O from OQMD. By these energies the crystal can't form from H₂, N₂ and O₂ at 1000 K and 1 bar (−0.71 eV for H, −1.03 eV for N and −1.10 eV for O), so, of the growths that its competing phases allow, the one that needs the least of those gases is taken, whether or not it is the best. Where the energy is below zero, the defect would form until it had moved the Fermi level. These energies put the crystal 407 meV per atom above its competing phases of other formulas, so it is taken as level with them, which narrows the chemical potentials' range or fixes them.", "At a charge of +2 at least one starting structure didn't settle, or rearranged the whole cell, and is left out. It didn't settle on every site, so a lower one may have been missed.", "The remaining notes are on the crystal's structure and ground state.", "Its volume ends 8% smaller than in the measured structure from which it began. The calculation leaves out thermal and zero-point expansion."], "on_the_method": {"known_error": "This sort of defect wasn't checked systematically, but donors' levels deeper than 0.1 eV were 0.4 eV from measured ones on average, and anion vacancies' 0.6 eV; formation energies were 0.5 eV off for Schottky and Frenkel pairs, nearly all in halides, and a like calculation of neutral oxygen vacancies was 0.8 eV off."}}, "run_times": {"this_property": ["Our DFT code, r²SCAN single point, 2 runs (76 atoms): 11 s (18 k-points) and 28 s (60 k-points) on 16 vCPUs (AMD EPYC).", "Our DFT code, r²SCAN single point with band energies, 4 runs (76 atoms): from 14 s (18 k-points, bands at 15 k-points) to 35 s (18 k-points, bands at 62 k-points) on 16 vCPUs, summing to 1.7 min.", "Our DFT code, HSE06 single point (76 atoms, 18 k-points): 6.0 min on 32 vCPUs (Intel Xeon).", "Our DFT code, r²SCAN DFPT Γ-point phonons, permittivity and Born charges with their ground state (76 atoms, 30 k-points, further k-points of its own for the field's response): 15 min on 16 vCPUs (Intel Xeon).", "pydefect, finite-size charge corrections, 9 runs: 9 to 18 s each on 4 vCPUs (Intel Xeon), summing to 1.9 min.", "Its runs, timed or not, include those on the perfect crystal, and any on an element, but not those behind its hull of competing phases."]}}